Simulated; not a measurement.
{"formula": "SrAl2O4", "space_group": "P6_3", "property": "point defect", "of": {"defect": "F on O's site", "site": ["O", "6c", 0.0948, 0.3677, 0.5079]}, "method": {"name": "HSE06 supercell at one k-point, with the atoms held where r²SCAN left them after a search in PBEsol, and corrected for its size", "program": "VASP 6.6.1, with our DFT code for the band gap and the permittivities, and pydefect 0.10.1 for the correction"}, "notes": ["The remaining notes are on the crystal's structure and ground state.", "A real form can lie above another if it is made at high pressure or temperature. DFT can also misrank two forms, as r²SCAN puts rutile above anatase, and hcp Co above bcc.", "The gap in r²SCAN is typically 20 to 30% too narrow, by our tests."], "caution": "Some of these results are doubtful; see the notes after them.", "values": {"host_band_gap_eV": 5.83, "stable_charges": [1, -1], "transition_levels": [{"charges": "+1/-1", "above_valence_band_eV": 4.98, "below_conduction_band_eV": 0.85}]}, "structure": {"cell": {"a": 8.905, "c": 8.401}, "sites": [["Sr", "2a", 0, 0, 0], ["Sr", "2b", "1/3", "2/3", 0.0163], ["Sr", "2b", "1/3", "2/3", 0.478], ["Al", "6c", 0.016, 0.3391, 0.3122], ["Al", "6c", 0.0201, 0.3364, 0.7045], ["O", "6c", 0.0935, 0.5514, 0.2397], ["O", "6c", 0.0948, 0.3677, 0.5079], ["O", "6c", 0.1113, 0.231, 0.2202], ["O", "6c", 0.2081, 0.418, 0.8214]], "relaxed_in": "r²SCAN", "starting_structure": "a calculated one from the Materials Project"}, "ground_state": {"method": "r²SCAN", "program": "our DFT code", "energy_above_hull_meV_per_atom": 7, "magnetic_order": "none"}, "notes_on_the_results": {"notes": ["Charges from +1 to −1 were calculated, in a supercell of 126 atoms whose images lie 12.2 Å apart. There, at one mean-value k-point, away from Γ, VASP relaxed 13 defect structures with PBEsol, and then, with r²SCAN, the best at each charge that the defect held. A relaxation stops, often at its first step in the second functional, once it is predicted to gain under 4 meV more in the first or 8 meV in the second, and that gain is counted. One that runs out of steps may have up to 50 meV left. The size correction (after Kumagai and Oba) uses a static permittivity of 10.0 to 10.1 by axis. Of three sites it is on the one that is lowest at a charge of +1, by 0.02 and 0.15 eV in PBEsol. Its other charges were started only there, and on another site its levels may differ. Of the four sites that O has, only three were calculated.", "VASP then ran HSE06 on three of the defect's structures and on the perfect cell, with the atoms held. Those are the states that were stable in r²SCAN or might become so, and the hybrid hasn't tested any other charge. The valence-band top is the perfect cell's highest level, moved by r²SCAN's step from its k-point to the true top, and the gap of 5.8 eV is HSE06's by our DFT code.", "As the Fermi level rises through the gap, the defect's charge goes from +1 to −1. (+1/−1) lies 4.98 eV above the valence-band top and 0.85 eV below the conduction-band bottom. It takes more than one electron at once (negative U), and there the charge 0 lies 0.79 eV higher by a hydrogen-like estimate.", "Counting from the valence-band top, the study from r²SCAN's energies, in the same gap, has (+1/−1) at 4.96 eV.", "At a charge of +1, it has 2 Al at 1.84 Å and 1 Sr at 2.54 Å, where O had 2 Al at 1.75 Å and 1 Sr at 2.45 Å. At a charge of −1, it has 2 Al at 1.96 to 2.69 Å and 2 Sr at 2.83 to 2.88 Å, where O had 2 Al at 1.75 Å and 2 Sr at 2.45 to 2.95 Å (of which 1 Sr is now 2.92 Å away and 2 Al are now 3.19 to 3.39 Å away), and lies 2.3 Å off the site.", "At a charge of −1 it has moved so far that it is really an interstitial beside a vacancy. Only the nearest neighbours are listed, so longer bonds may be left out.", "HSE06 often makes so wide a gap too narrow, by a few tenths of an eV or, in the widest, by over 2 eV, so levels may lie further from one edge or both than is given, and one just inside the true gap may be missed.", "The remaining notes are on the crystal's structure and ground state.", "The crystal lies 7 meV per atom above another structure of this formula, a measured one (COD 2002284) in space group P2_1."], "on_the_method": {"known_error": "Twenty donors' levels were 0.13 eV from measured ones on average, but the eight deeper than 0.1 eV were 0.3 off and the worst 1.2."}}, "run_times": {"this_property": ["Our DFT code, r²SCAN single point (42 atoms, 3×3×3 k-mesh): 24 s on 4 vCPUs (AMD EPYC).", "Our DFT code, HSE06 single point (42 atoms, 3×3×3 k-mesh): 2.6 min on 16 vCPUs (AMD EPYC).", "Our DFT code, r²SCAN single point with band energies (42 atoms, 4×4×4 k-mesh, bands at 4 k-points): 15 s on 16 vCPUs (AMD EPYC).", "Our DFT code, r²SCAN DFPT Γ-point phonons, permittivity and Born charges with their ground state (42 atoms, 3×3×3 k-mesh, further k-points of its own for the field's response): 3.4 min on 16 vCPUs (AMD EPYC).", "pydefect, finite-size charge corrections, 14 runs: 2 to 3 s each on 4 vCPUs (AMD EPYC), summing to 30 s.", "Its runs, timed or not, include those on the perfect crystal, and the semilocal search for the defect's structures."]}}